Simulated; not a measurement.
{"formula": "Ni2Pd8Al", "space_group": "C2/m", "property": "orbital make-up of the electronic states", "method": {"name": "r²SCAN, with Löwdin's projections of the states", "program": "our DFT code", "known_error": "In our tests on 61 crystals, our DFT code and VASP agreed within 0.05 eV on a centre and 1 point on a share nine times in ten, but another choice of orbitals often changes a share by 10 to 60% of itself, and typically moves a centre by 0.1 eV, or by 0.3 for an early metal's d and 0.7 for a metal's p."}, "notes": ["Our DFT code projects the states on free atoms' orbitals, made orthogonal by Löwdin's method, and our own script averages over energy, so counts and shares are approximate.", "A shell's centre is the mean energy of the middle 80% of its filled states, over all its element's atoms, and its marks are the means around their 10% and 90% points. Its count includes its share of the bonds, so a formally empty shell has one too.", "Energies are from the Fermi level, and states are counted down to −12 eV, or −17 for Al 3p. A shell may have gaps between its marks, so its centre is a mean and needn't be a level. Weight in a distant band can pull a mark far out, and the centre too.", "Densities of states are of both spins, and are converged to about 5%, except beside narrow peaks and in dips. Those at the Fermi level are averaged over about 0.1 eV, so beside a steep edge they take in its tail.", "The rest of the states lies in shells that aren't named, such as most elements' outer s, or in no orbital, as between the atoms. Most metals' empty p shells aren't projected on, so their neighbours' counts and shares take in part of that weight.", "The remaining notes are on the crystal's structure and ground state.", "r²SCAN can give a metal moments that are too large, or that the real one lacks, and can choose the wrong order."], "structure": {"cell": {"a": 13.709, "b": 3.923, "c": 6.016, "beta": 105.65}, "sites": [["Ni", "4i", 0.2745, 0, 0.3604], ["Pd", "4i", 0.0967, 0, 0.4586], ["Pd", "4i", 0.1796, 0, 0.9218], ["Pd", "4i", 0.3548, 0, 0.7988], ["Pd", "4i", 0.4567, 0, 0.263], ["Al", "2a", 0, 0, 0]], "relaxed_in": "r²SCAN", "starting_structure": "a calculated one from the Alexandria database"}, "values": {"filled_shells": {"Ni 3d": {"electrons_per_atom": 8.6, "centre_eV": -2.21, "lower_mark_eV": -4.2, "upper_mark_eV": -0.7}, "Pd 4d": {"electrons_per_atom": 9.3, "centre_eV": -2.82, "lower_mark_eV": -4.9, "upper_mark_eV": -0.8}, "Al 3p": {"electrons_per_atom": 2.0, "centre_eV": -3.92, "lower_mark_eV": -5.7, "upper_mark_eV": -1.1}}, "states_at_the_fermi_level_per_eV_per_atom": 0.75, "mean_states_per_eV_per_atom_in_ranges_from_the_fermi_level": {"−1.5 to 0 eV": 1.51, "−0.3 to 0 eV": 0.87, "0 to 0.3 eV": 0.61, "0 to 1.5 eV": 0.45}, "shares_at_the_fermi_level_percent": {"Pd 4d": 61, "Ni 3d": 26, "Al 3p": 3, "the rest": 11}, "states_at_the_fermi_level_per_eV_per_atom_of_its_element": {"Ni 3d": 1.07, "Pd 4d": 0.63, "Al 3p": 0.22}}, "ground_state": {"method": "r²SCAN", "program": "our DFT code", "energy_above_hull_meV_per_atom": 39, "magnetic_order": "ferromagnetic"}, "notes_on_the_results": {"notes": ["Within 1.5 eV of the Fermi level the density of states, per eV and atom and averaged over about 0.1 eV, is highest (2.03) at the lower end of that range. Within 1.5 eV of the Fermi level it is lowest (0.29) at +1.35 eV."]}, "run_times": {"this_property": ["Our DFT code, r²SCAN single point with density of states (11 atoms, 600 k-points, 3,888-point k-mesh for the density of states, spin-polarised): 5.4 min on 16 vCPUs (Intel Xeon)."]}}